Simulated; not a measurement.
{"formula": "Zr3Ir2PdIn2Al", "space_group": "Amm2", "property": "plasma frequency and Fermi velocity", "method": {"name": "r²SCAN", "program": "The DFT code and BoltzTraP2 26.3.1", "known_error": "In our tests on 28 metals, its plasma frequencies missed the measured ones by 13% in the median and were mostly too high, most of all in the magnets Fe and FeSn, at 1.7 and 2.6 times the measured."}, "notes": ["BoltzTraP2 interpolated the bands from 552 irreducible k-points. The sums over the Fermi surface are at 300 K, without spin–orbit coupling. The plasma frequency is Drude's, unscreened. All electrons are taken to have one mean free path λ, which isn't calculated. Correlations that make electrons heavier are left out."], "values": {"plasma_frequency_eV": 2.77, "rms_fermi_velocity_1e5_m_per_s": 4.09, "resistivity_times_mean_free_path_1e-16_ohm_m2": 30.6, "lowest_plasma_frequency_eV": 1.12, "highest_plasma_frequency_eV": 4.46, "resistivity_times_mean_free_path_along_best_axis_1e-16_ohm_m2": 13.0, "resistivity_times_mean_free_path_along_worst_axis_1e-16_ohm_m2": 98.6}, "structure": {"cell": {"a": 3.389, "b": 13.134, "c": 7.493}, "sites": [["Zr", "2a", 0, 0, 0], ["Zr", "4d", 0, 0.1967, 0.3828], ["Ir", "4e", 0.5, 0.1614, 0.1013], ["Pd", "2a", 0, 0, 0.567], ["In", "4e", 0.5, 0.1336, 0.7252], ["Al", "2b", 0.5, 0, 0.3191]], "relaxed_in": "r²SCAN", "starting_structure": "a calculated one from the Open Quantum Materials Database"}, "ground_state": {"method": "r²SCAN", "program": "dft", "energy_above_hull_meV_per_atom": 0, "magnetic_order": "none"}, "notes_on_the_results": {"notes": ["The plasma frequency is 4.46 eV along a, 1.36 along b and 1.12 along c, with a root mean square of 2.77. On their own k-mesh, these sums have 0.33 states per eV and atom at the Fermi level.", "The resistivity times λ is 13.0 × 10⁻¹⁶ Ω m² along a, 93.4 along b and 98.6 along c, with a harmonic mean of 30.6."]}, "run_times": {"this_property": ["r²SCAN single point with band energies (9 atoms, 288 k-points, bands at 84 k-points): 45 s on 4 vCPUs (AMD EPYC).", "r²SCAN single point with band energies, 4 runs (9 atoms, 288 k-points): from 19 s (bands at 215 k-points) to 32 s (bands at 320 k-points) on 16 vCPUs (AMD EPYC), summing to 1.7 min.", "BoltzTraP2, band interpolation and Boltzmann transport, 3 runs (9 atoms, 5 bands): from 3 s (84 irreducible k-points) to 5 s (552 irreducible k-points) on 4 vCPUs, summing to 13 s.", "Together these used 31 vCPU-minutes."]}}